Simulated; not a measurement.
{"formula": "V3Co20B6", "space_group": "Fm-3m", "property": "surface energy and work function", "of": {"face": "(1 0 0)", "terminations": ["B, with 2 V at 0.23 Å beneath it as cut", "4 Co, with 4 Co at 0.54 Å and VCo4B4 at 1.78 Å beneath it as cut"]}, "method": {"name": "r²SCAN on a slab", "program": "dft", "known_error": "In our r²SCAN tests on four faces of Fe and Ni, work functions were 0.25 to 1.0 eV too low, and Fe's mean surface energy matched measurement; other magnets' are untested."}, "notes": ["The slab was started in the crystal's magnetic order, and no other was tried at the face.", "The surface stress is rough: in our test on one face of a metal, it went from 0.8 to 1.9 N/m with the mesh and the thickness.", "The moments are sizes, for each element's outermost atoms, however deep those lie. Each is within a sphere whose radius is about 0.4 of its atom's shortest bond, so a change in that bond at the face changes the value by that alone.", "The slab's two sides differ, so its energy and stress are their means, and any pair of numbers is in the order of the terminations.", "The slab is bare and stoichiometric. A learned potential (PET-OMat) chose its cut and starting positions, from which r²SCAN relaxed it, with its middle held. A reconstruction may have been missed, and no other thickness was tried.", "The remaining notes are on the crystal's structure and ground state.", "r²SCAN puts the magnetic metals Cr, Fe and Co too low in energy beside many of their compounds, so one that has been made can seem unstable, most of all where that element is among its competing phases.", "r²SCAN can give a metal moments that are too large, or that the real one lacks, and can choose the wrong order."], "values": {"mean_surface_energy_J_per_m2": 2.9, "work_function_eV": [3.99, 4.53], "mean_tensile_surface_stress_averaged_over_directions_N_per_m": 1.2, "outer_atoms_move_out_from_slab_middle_A": [{"B": -0.46}, {"Co": -0.02}], "moment_within_spheres_of_topmost_atoms_μB": [{"V": 1.47, "Co": 1.29}, {"V": 0.49, "Co": 1.77}], "their_moment_within_spheres_in_the_crystal_μB": [{"V": 0.79, "Co": 1.48}, {"V": 0.85, "Co": 1.48}]}, "structure": {"cell": {"a": 10.376}, "sites": [["V", "4a", 0, 0, 0], ["V", "8c", 0.25, 0.25, 0.25], ["Co", "32f", 0.3804, 0.3804, 0.3804], ["Co", "48h", 0, 0.1717, 0.1717], ["B", "24e", 0.2723, 0, 0]], "relaxed_in": "r²SCAN", "starting_structure": "a calculated one from the Materials Project", "slab": {"atoms": 58, "thickness_A": 10.4, "surface_cell": {"a": 7.34, "b": 7.34, "gamma": 90.0}}}, "ground_state": {"method": "r²SCAN", "program": "dft", "energy_above_hull_meV_per_atom": 66, "magnetic_order": "ferrimagnetic"}, "notes_on_the_results": {"notes": ["The cut breaks 37.2 Co–Co (2.30 to 2.55 Å), 29.7 V–Co (2.34 to 2.84 Å) and 14.9 Co–B (2.06 to 2.08 Å) bonds per nm², for the two new faces together.", "Another cut of this face gives 2.91 J/m², as the mean of its two sides.", "Another cut of this face gives 2.95 J/m²."]}, "run_times": {"this_property": ["The learned potential PET-OMat, first guess at the structure, which DFT may not use (29 atoms): 9 s on 4 vCPUs (AMD EPYC).", "The learned potential PET-OMat, screening and relaxations of candidate slabs, 3 runs (at most 96 atoms): from 33 s (1 face) to 54 s (3 faces) on 16 vCPUs (AMD EPYC), summing to 2.1 min.", "r²SCAN relaxation in a fixed cell, 2 runs (58 atoms, 25 k-points, spin-polarised, cell with vacuum): 87 s (6 steps) and 2.8 min (14 steps) on 16 vCPUs (AMD EPYC).", "r²SCAN relaxation in a fixed cell (87 atoms, 20 k-points, spin-polarised, cell with vacuum, 7 steps): 15 s on one H100 GPU.", "r²SCAN single point, 3 runs (spin-polarised): from 91 s (58 atoms, 64 k-points, cell with vacuum) to 7.0 min (87 atoms, 48 k-points, cell with vacuum) on 16 vCPUs, summing to 11 min.", "r²SCAN single point, 3 runs (spin-polarised): from 7 s (58 atoms, 64 k-points, cell with vacuum) to 9 s (29 atoms, 832 k-points) on one H100 GPU, summing to 23 s.", "r²SCAN relaxation in a fixed cell, 2 runs (58 atoms, 25 k-points, spin-polarised, cell with vacuum, 6 steps): 2.6 to 3.6 min each on 16 vCPUs (Intel Xeon).", "r²SCAN single point, 2 runs (58 atoms, 64 k-points, spin-polarised, cell with vacuum): 4.4 to 4.5 min each on 16 vCPUs (Intel Xeon).", "Together these used 8.5 vCPU-hours and 38 s of an H100.", "These runs were for 5 cuts of its faces together."]}}